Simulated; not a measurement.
{"formula": "CdHfGeO5", "space_group": "C2/c", "property": "relaxed structure and formation energy", "method": {"name": "r²SCAN", "program": "dft", "known_error": "On oxides and halides in our tests, it missed measured formation enthalpies by 0.07 eV per atom and volumes by 1% on average. Its competing phases and elements may have used any of our builds. Put on one zero, their energies agreed within 0.13 meV per atom in nine of ten, but about one magnetic run in fifty ended in another state."}, "notes": ["The values with spin–orbit coupling rest on a further run, with no atom moved. All the others leave it out.", "The hull is built from a list of measured and predicted phases of these elements, in the same method. Most of those were relaxed by a learned potential and then loosely by DFT, which in a few left the potential's cell as it was.", "In our tests the cohesive energies of 22 transition metals missed by 0.4 eV per atom on average, and a compound carries its elements' errors in proportion.", "A label such as O1 counts that element's sites, in the structure's order.", "The formation energy is relative to hcp Cd, hcp Hf, diamond Ge and O₂ molecules.", "Our list of phases has no other structure of this formula, so none was compared.", "The gap in r²SCAN is typically 20 to 30% too narrow, by our tests."], "caution": "Some of these results are doubtful; see the notes after them.", "structure": {"cell": {"a": 6.844, "b": 8.957, "c": 7.52, "beta": 113.85}, "sites": [["Cd", "4e", 0, 0.3303, 0.25], ["Hf", "4a", 0, 0, 0], ["Ge", "4e", 0, 0.6763, 0.25], ["O", "4e", 0, 0.0878, 0.25], ["O", "8f", 0.1122, 0.2099, 0.6267], ["O", "8f", 0.1775, 0.4487, 0.9161]], "relaxed_in": "r²SCAN", "before_relaxation": {"source": "a calculated one from the Alexandria database", "space_group": "C2/c", "cell": {"a": 7.663, "b": 8.848, "c": 7.76, "beta": 117.63}, "sites": [["Cd", "4e", 0, 0.3164, 0.25], ["Hf", "4a", 0, 0, 0], ["Ge", "4e", 0, 0.6587, 0.25], ["O", "4e", 0, 0.0733, 0.25], ["O", "8f", 0.0382, 0.2292, 0.5821], ["O", "8f", 0.1922, 0.4756, 0.8701]]}}, "values": {"formation_energy_eV_per_atom": -2.418, "energy_above_hull_meV_per_atom": 42, "cohesive_energy_eV_per_atom": 5.61, "band_gap_eV": 3.14, "gap_is_direct": false, "least_direct_gap_eV": 3.15, "density_g_per_cm3": 6.99, "volume_Å3_per_atom": 13.17, "magnetic_order": "none", "formation_energy_with_spin_orbit_eV_per_atom": -2.415, "band_gap_with_spin_orbit_eV": 3.14, "least_direct_gap_with_spin_orbit_eV": 3.15, "dimensions_of_bonding": 3, "is_polar": false, "nearest_neighbours_Å": {"Ge–O": 1.75, "Hf–O": 2.04, "Cd–O": 2.17}, "neighbours": {"Cd": "7 O (5 at 2.17 to 2.46 and 2 at 2.83 Å) [2 more O at 3.37 Å]", "Hf": "6 O (2 at 2.04, 2 at 2.09 and 2 at 2.11 Å) [HfO₆ octahedron, angles 85 to 95°]", "Ge": "4 O at 1.75 Å [GeO₄ tetrahedron, angles 100 to 115°]", "O1": "2 Hf at 2.04 Å and 1 Cd at 2.17 Å", "O2": "1 Ge at 1.75 Å, 1 Hf at 2.11 Å (Ge–O–Hf 127°) and 2 Cd at 2.46 and 2.83 Å", "O3": "1 Ge at 1.75 Å, 1 Hf at 2.09 Å (Ge–O–Hf 134°) and 1 Cd at 2.39 Å"}, "shortest_distances_of_other_pairs_Å": {"Cd–Ge": 3.1, "Hf–Ge": 3.46, "Cd–Hf": 3.51, "Hf–Hf": 3.76}, "lowest_mixture_of_other_formulas": [{"formula": "Cd2GeO4", "space_group": "Pnma", "share_of_atoms": 0.438, "formation_energy_eV_per_atom": -1.568, "structure_is_from": "the Materials Project"}, {"formula": "HfGeO4", "space_group": "I4_1/a", "share_of_atoms": 0.375, "formation_energy_eV_per_atom": -2.828, "structure_is_from": "the Materials Project"}, {"formula": "HfO2", "space_group": "P2_1/c", "share_of_atoms": 0.188, "formation_energy_eV_per_atom": -3.802, "structure_is_from": "the Materials Project"}], "energy_above_that_mixture_meV_per_atom": 42}, "notes_on_the_results": {"notes": ["DFT reaches this structure both by itself and after a learned potential has taken the relaxation's first steps. No distortion of lower symmetry was looked for, except any that an order of spins or orbitals brings, so the crystal may be unstable against one.", "The crystal's relaxation moved far from the starting structure.", "Through its 7 O, Cd shares edges with 2 Cd, 4 Hf and 1 Ge, and corners with 4 Ge. Through its 6 O, Hf shares edges with 4 Cd, and corners with 2 Hf (Hf–O–Hf 135°) and 4 Ge. Through its 4 O, Ge shares an edge with 1 Cd, and corners with 4 Cd and 4 Hf.", "No moments survive from a start with parallel spins.", "The band gap is indirect, from a point near k = (0.5, 0.02, −0.48) to Γ. The least direct gap lies at Γ. Here k is in the reciprocal axes of the conventional cell."]}, "run_times": {"relaxation_and_ground_state": ["The learned potential PET-MAD, first guess at the structure, which DFT may not use (16 atoms): 22 s on 4 vCPUs (AMD EPYC).", "r²SCAN single point, 3 runs (16 atoms): from 15 s (30 k-points) to 19 s (45 k-points, spin-polarised) on 4 vCPUs (Intel Xeon), summing to 51 s.", "r²SCAN single point (16 atoms, 180 k-points): 9 s on 16 vCPUs (Intel Xeon).", "r²SCAN relaxation (16 atoms, 45 k-points, 6 steps): 9 s on 16 vCPUs (Intel Xeon).", "r²SCAN relaxation, 2 runs (16 atoms, 30 k-points): 17 s (2 steps) and 29 s (9 steps) on 4 vCPUs (Intel Xeon).", "r²SCAN single point with band energies (16 atoms, 45 k-points, bands at 117 k-points): 13 s on 16 vCPUs (Intel Xeon).", "r²SCAN single point with band energies, 2 runs (16 atoms, 45 k-points): 13 s (bands at 20 k-points) and 22 s (bands at 15 k-points) on 4 vCPUs (Intel Xeon).", "r²SCAN+SOC single point with band energies (16 atoms, 30 k-points, bands at 12 k-points): 13 s on 16 vCPUs (Intel Xeon).", "Together these used 22 vCPU-minutes."]}}